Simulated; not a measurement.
{"formula": "Rb3BaMg2F9", "space_group": "P-3m1", "property": "band gap", "method": {"name": "HSE06, without phonons or spin–orbit coupling, but for the values that name the coupling", "program": "dft"}, "values": {"band_gap_eV": 8.24, "gap_type": "indirect, but nearly direct", "valence_top_at": "A", "conduction_bottom_at": "Γ", "least_direct_gap_eV": 8.25, "least_direct_gap_at": "Γ", "band_gap_with_spin_orbit_eV": 8.23}, "structure": {"cell": {"a": 5.989, "c": 8.016}, "sites": [["Rb", "1a", 0, 0, 0], ["Rb", "2d", "1/3", "2/3", 0.2843], ["Ba", "1b", 0, 0, 0.5], ["Mg", "2d", "1/3", "2/3", 0.8561], ["F", "3e", 0.5, 0, 0], ["F", "6i", 0.1793, 0.8207, 0.7131]], "relaxed_in": "r²SCAN", "starting_structure": "a calculated one from the Alexandria database"}, "ground_state": {"method": "r²SCAN", "program": "dft", "energy_above_hull_meV_per_atom": 60, "band_gap_eV": 6.96, "magnetic_order": "none"}, "notes_on_the_results": {"notes": ["The gap with spin–orbit coupling is HSE06's, less the 0.01 eV that the coupling takes from the gap in r²SCAN on this structure."], "on_the_method": {"known_error": "In our tests on 19 halides to which it gave over 6 eV, HSE06 was 2 eV narrower than the measured gap on average."}}, "run_times": {"this_property": ["HSE06 single point with band energies (15 atoms, 36 k-points, bands at 3 k-points): 41 s on 16 vCPUs (Intel Xeon).", "r²SCAN+SOC single point with band energies (15 atoms, 36 k-points, with a search for the band edges over many further k-points): 11 s on 16 vCPUs (Intel Xeon).", "Together these used 14 vCPU-minutes.", "Of these, the runs added for a study of the band edges with spin–orbit coupling (methods run: r²SCAN+SOC) used 2.9 vCPU-minutes.", "A calculation may also rest on runs that weren't added for it."]}}